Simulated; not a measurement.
{"formula": "Li2WCl6", "space_group": "R-3", "property": "magnetic ground state among collinear orders", "method": {"name": "r²SCAN+U+rVV10 (U = 3 eV on W)", "program": "dft", "known_error": "On oxides and halides with a U in our tests, it told rightly whether a magnet has a net moment or is an antiferromagnet in 158 of 184, missed measured ordered moments by 0.3 μB on average, and gave an order to 10 of 11 that really have none. Its competing phases and elements may have used any of our builds. Put on one zero, their energies agreed within 0.13 meV per atom in nine of ten, but about one magnetic run in fifty ended in another state."}, "notes": ["The moments are spins alone, and a site's is that within a sphere whose radius is about 0.4 of its atom's shortest bond. That holds only a third to three quarters of a 4d or 5d ion's spin.", "The values with spin–orbit coupling rest on a further run, with no atom moved and the spins started along c. All the others leave it out.", "The magnetic orders were compared without spin–orbit coupling, which is strong on W, and can change which is lowest."], "caution": "Some of these results are doubtful; see the notes after them.", "values": {"magnetic_order": "antiferromagnetic", "kind_of_order_is_decided_in_this_method": true, "net_moment_μB_per_formula_unit": 0.0, "site_moments_μB": {"W": [1.27, -1.27]}, "with_spin_orbit": {"sizes_of_spin_moments_μB": {"W": 1.23}}, "without_it_on_the_same_k_points": {"sizes_of_spin_moments_μB": {"W": 1.27}}, "list_of_orders": [{"order": "the ground state's order (spins opposed in 2/3 of the W–W pairs at 6.23 Å and 1/3 at 6.79 Å)", "energy_meV_per_magnetic_atom": -0.9}, {"order": "spins opposed in 2/3 of the W–W pairs at 6.23 Å and 2/3 at 6.79 Å", "energy_meV_per_magnetic_atom": -0.5}, {"order": "parallel spins", "energy_meV_per_magnetic_atom": 0}, {"order": "spins opposed in none of the W–W pairs at 6.23 Å and all at 6.79 Å", "energy_meV_per_magnetic_atom": 1.3}]}, "structure": {"cell": {"a": 6.23, "c": 17.281}, "sites": [["Li", "6c", 0, 0, 0.3325], ["W", "3a", 0, 0, 0], ["Cl", "18f", 0.0021, 0.318, 0.0792]], "relaxed_in": "r²SCAN+U+rVV10 (U = 3 eV on W)", "starting_structure": "a calculated one, made by putting other elements into a structure from the Materials Project or the Crystallography Open Database and relaxing it with the learned potential PET-OMat"}, "ground_state": {"method": "r²SCAN+U+rVV10", "program": "dft", "energy_above_hull_meV_per_atom": 0}, "notes_on_the_results": {"notes": ["By their coarse meshes of k-points, the list's energies can be several meV off.", "Spins are opposed in 2/3 of the W–W pairs at 6.23 Å and in 1/3 at 6.79 Å. The spins form alternating (101) layers, 5.2 Å apart. With its spins parallel, the net moment is 2.00 μB per formula unit, which counts the spin outside the spheres too.", "This is the lowest state found from nine collinear starts. The list's distances and energies, per W, are from rougher runs with fewer k-points, on the structure relaxed from parallel spins. With the full k-points, and relaxed only where that promised a gain, this state lies 0.9 meV per W below parallel spins. Relaxing this order promised next to no gain, so its structure is the one to which the parallel start relaxed. The list leaves out the state without moments, which lies at +1835.", "The electrons with a U may settle in several states, and this is the lowest that a search found in this cell.", "The gap in r²SCAN+U+rVV10 may be too narrow, but a U on Mo or W can also open a gap in a crystal that is really a metal."]}}